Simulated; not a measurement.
{"formula": "Fe5CoPt4", "space_group": "Pmmm", "property": "magnetic moments under pressure", "method": {"name": "r²SCAN, from cells of slightly less and more volume with the shape and atoms relaxed, at 0 K", "program": "dft", "known_error": "In our tests of r²SCAN on three strongly magnetic metals, the net moment's fall with pressure was within 12% of the measured one in two of them, but three times too small in YFe₂, and in 29 crystals whose d ln m/d ln V was 1 or more, another meta-GGA found no magnetic order in half, and typically differed by a factor of two in the rest."}, "notes": ["The values leave out spin–orbit coupling.", "The remaining notes are on the crystal's structure and ground state.", "r²SCAN puts the magnetic metals Cr, Fe and Co too low in energy beside many of their compounds, so one that has been made can seem unstable, most of all where that element is among its competing phases.", "r²SCAN can give a metal moments that are too large, or that the real one lacks, and can choose the wrong order."], "caution": "Some of these results are doubtful; see the notes after them.", "structure": {"cell": {"a": 2.747, "b": 3.594, "c": 13.674}, "sites": [["Fe", "1a", 0, 0, 0], ["Fe", "2q", 0, 0, 0.2059], ["Fe", "2q", 0, 0, 0.4103], ["Co", "1h", 0.5, 0.5, 0.5], ["Pt", "2t", 0.5, 0.5, 0.1018], ["Pt", "2t", 0.5, 0.5, 0.3063]], "relaxed_in": "r²SCAN", "starting_structure": "a calculated one from the Alexandria database"}, "values": {"log_moment_slope_with_log_volume": 0.38, "hydrostatic_bulk_modulus_GPa": 209}, "ground_state": {"method": "r²SCAN", "program": "dft", "energy_above_hull_meV_per_atom": 51, "magnetic_order": "ferromagnetic"}, "notes_on_the_results": {"notes": ["With 2% less and more volume (steps of 0.02 in ln V), and the shape and atoms relaxed, in the same magnetic order, the pressure changes by +4.39 and −3.97 GPa, which is a bulk modulus of 209 GPa. Each 1% of volume changes a by 0.32%, b by 0.34% and c by 0.34%.", "The integral of the spin density's size, which is 2.09 μB per atom, changes by −0.76% when squeezed and by +0.76% when stretched, so d ln m/d ln V is 0.38. The net moment changes by −0.118 and +0.120 μB per formula unit.", "Its elastic constants didn't settle whether the structure is mechanically stable, and these results are for it with its symmetry kept."]}, "run_times": {"this_property": ["r²SCAN relaxation in a fixed cell, 8 runs (10 atoms, 630 k-points, spin-polarised): from 21 s (3 steps) to 70 s (4 steps) on 16 vCPUs, summing to 6.2 min."]}}